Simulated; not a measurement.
{"formula": "CaYAuTe2Se", "space_group": "Cmcm", "property": "Mössbauer parameters", "of": {"nucleus": "197Au"}, "method": {"name": "r²SCAN+rVV10", "program": "dft", "known_error": "Those of linear gold(I) were 11 to 38% too small, and those of square-planar gold(III) up to 1.9 mm/s off, most of all where the measured one is near zero."}, "notes": ["Spin–orbit coupling is left out, which can move the gradients at and beside Au and Te. In our tests it moved some heavy elements' by next to nothing, and Bi's in Bi₂Se₃ by over half.", "Where the asymmetry is near 1, the signs and Vzz's axis say little.", "The remaining notes are on the crystal's structure and ground state.", "Without spin–orbit coupling, a narrow gap in r²SCAN+rVV10 of a compound of Sb, Te, Hg or Tl can be too wide as well as too narrow.", "With spin–orbit coupling a gap in r²SCAN+rVV10 is usually too narrow, so it needn't be nearer the real one than the gap without."], "structure": {"cell": {"a": 4.235, "b": 14.284, "c": 10.658}, "sites": [["Ca", "4c", 0, 0.2595, 0.25], ["Y", "4a", 0, 0, 0], ["Au", "4c", 0, 0.5234, 0.25], ["Te", "8f", 0, 0.3486, 0.5598], ["Se", "4c", 0, 0.9098, 0.25]], "relaxed_in": "r²SCAN+rVV10", "starting_structure": "a calculated one from the Open Quantum Materials Database"}, "values": {"sites": {"Au": {"isomer_shift_mm_per_s": null, "quadrupole_splitting_mm_per_s": -0.76, "Vzz_1e21_V_per_m2": -6.36, "asymmetry": 0.88, "Vzz_axis": "along c"}}}, "ground_state": {"method": "r²SCAN+rVV10", "program": "dft", "energy_above_hull_meV_per_atom": 104, "magnetic_order": "none"}, "notes_on_the_results": {"notes": ["The parameters are for atoms at rest. Velocities are for the γ ray of 77.3 keV. The splitting has the sign of eQVzz, for the ground level's tabulated quadrupole moment Q of +547 mb (Stone, IAEA, INDC(NDS)-0833, 2021).", "At Au the isomer shift comes out as −0.68 mm/s.", "By Löwdin's projections in the DFT code, Au's d orbitals hold 9.75 electrons, and dxy + dx²−y² − (dxz + dyz)/2 − dz² is +0.02, with z along the axis of Vzz. These counts move charge from anions to cations, so they compare only between sites with like neighbours, and to about 0.03 electron. A positive imbalance makes Vzz more positive, but uneven p orbitals, which aren't counted, often outweigh it.", "The isomer shift is against a source in Pt, from the density at the nucleus by a straight line that is fitted to the measured shifts of 12 sites. It misses those by nearly a fifth of their range, so the shift isn't given as a value."]}, "run_times": {"this_property": ["r²SCAN+rVV10 single point with electric field gradients (12 atoms, 144 k-points): 70 s on 4 vCPUs (Intel Xeon).", "r²SCAN+rVV10 single point (12 atoms, 144 k-points): 42 s on 4 vCPUs (AMD EPYC).", "Together these used 7.5 vCPU-minutes."]}}